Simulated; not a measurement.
{"formula": "RbCu2(CN)3·H2O", "space_group": "P2_1/c", "property": "orbital make-up of the electronic states", "method": {"name": "r²SCAN+rVV10, with Löwdin's projections of the states", "program": "our DFT code", "known_error": "In our tests on 61 crystals, our DFT code and VASP agreed within 0.05 eV on a centre and 1 point on a share nine times in ten, but another choice of orbitals often changes a share by 10 to 60% of itself, and typically moves a centre by 0.1 eV, or by 0.3 for an early metal's d and 0.7 for a metal's p."}, "notes": ["Our DFT code projects the states on free atoms' orbitals, made orthogonal by Löwdin's method, and our own script averages over energy, so counts and shares are approximate.", "A shell's centre is the mean energy of the middle 80% of its filled states, over all its element's atoms, and its marks are the means around their 10% and 90% points. Its count includes its share of the bonds, so a formally empty shell has one too.", "What a shell has below the lowest energy that is counted, as in the 2s bands of N, O and F, is left out, so its count can be short.", "Energies are from the valence-band top, and states are counted down to −12 eV, or −17 for Rb 4p. A shell may have gaps between its marks, so its centre is a mean and needn't be a level. Weight in a distant band can pull a mark far out, and the centre too.", "The shares of the highest filled and the lowest empty state are means over any states that are degenerate with them. Those within 0.3 eV can differ, since a flatter band nearby can outweigh that state.", "The rest of the states lies in shells that aren't named, such as most elements' outer s, or in no orbital, as between the atoms. Most metals' empty p shells aren't projected on, so their neighbours' counts and shares take in part of that weight.", "These states are calculated without spin–orbit coupling, which would split Rb 4p.", "The remaining notes are on the crystal's structure and ground state.", "r²SCAN+rVV10 puts Cu's and Ag's filled d levels too high, so such a compound's gap is typically 0.6 to 1.1 eV too narrow, and can close."], "structure": {"cell": {"a": 12.065, "b": 8.374, "c": 6.96, "beta": 94.16}, "sites": [["Rb", "4e", 0.1981, 0.053, 0.1266], ["Cu", "4e", 0.056, 0.6052, 0.1028], ["Cu", "4e", 0.4043, 0.7282, 0.3293], ["C", "4e", 0.0334, 0.0912, 0.7178], ["C", "4e", 0.278, 0.7143, 0.953], ["C", "4e", 0.4662, 0.5317, 0.2715], ["O", "4e", 0.3291, 0.2175, 0.4306], ["N", "4e", 0.0196, 0.206, 0.8098], ["N", "4e", 0.1939, 0.6753, 0.0121], ["N", "4e", 0.4915, 0.5893, 0.7641], ["H", "4e", 0.3687, 0.1373, 0.5086], ["H", "4e", 0.3881, 0.2248, 0.8729]], "relaxed_in": "r²SCAN+rVV10", "starting_structure": "a measured one from the Crystallography Open Database"}, "values": {"filled_shells": {"Rb 4p": {"electrons_per_atom": 6.0, "centre_eV": -10.19, "lower_mark_eV": -10.2, "upper_mark_eV": -10.1}, "Cu 3d": {"electrons_per_atom": 9.6, "centre_eV": -1.43, "lower_mark_eV": -4.2, "upper_mark_eV": -0.4}, "C 2p": {"electrons_per_atom": 2.6, "centre_eV": -4.37, "lower_mark_eV": -6.6, "upper_mark_eV": -1.8}, "O 2p": {"electrons_per_atom": 5.0, "centre_eV": -5.13, "lower_mark_eV": -8.7, "upper_mark_eV": -2.8}, "N 2p": {"electrons_per_atom": 3.8, "centre_eV": -4.72, "lower_mark_eV": -7.9, "upper_mark_eV": -1.9}, "H 1s": {"electrons_per_atom": 0.4, "centre_eV": -8.21, "lower_mark_eV": -8.8, "upper_mark_eV": -5.4}}, "shares_within_0.3_eV_of_the_valence_band_top_percent": {"Cu 3d": 66, "N 2p": 11, "C 2p": 9, "the rest": 14}, "shares_within_0.3_eV_of_the_conduction_band_bottom_percent": {"C 2p": 44, "N 2p": 31, "Cu 3d": 3, "the rest": 22}, "shares_of_the_highest_filled_state_percent": {"Cu 3d": 65, "N 2p": 12, "C 2p": 9, "the rest": 14}, "shares_of_the_lowest_empty_state_percent": {"C 2p": 44, "N 2p": 30, "Cu 3d": 2, "H 1s": 1, "the rest": 22}}, "ground_state": {"method": "r²SCAN+rVV10", "program": "our DFT code", "energy_above_hull_meV_per_atom": 213, "magnetic_order": "none"}, "notes_on_the_results": {"notes": ["The highest energy at which Rb 4p holds most of the states is −10.12 eV, and the next band begins 1.15 eV above that.", "The remaining notes are on the crystal's structure and ground state.", "Its volume ends 7% smaller and its cell's c ends 7% shorter than in the measured structure from which it began."]}, "run_times": {"this_property": ["Our DFT code, r²SCAN+rVV10 single point with density of states (48 atoms, 36 k-points, 280-point k-mesh for the density of states): 4.0 min on 16 vCPUs (Intel Xeon)."]}}